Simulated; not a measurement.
{"formula": "Bi3AsS3", "space_group": "P2_1/m", "property": "shifts of the vibrations at Γ with pressure", "method": {"name": "harmonic modes at Γ, from force constants by displacements in r²SCAN+rVV10, in cells with 2% less and more volume, with the shape and atoms relaxed", "program": "The DFT code, with our own scripts for the modes and their slopes", "known_error": "In our tests on 14 insulators without moments, half of 62 measured slopes, all under 10 cm⁻¹ per GPa, were met within 0.4, and nine in ten within 1.1."}, "notes": ["A Grüneisen parameter is −d ln ν/d ln V, and a slope is that times the frequency over the bulk modulus, both at zero pressure and 0 K.", "A line whose frequency is imaginary or zero is given no shift.", "Under 50 cm⁻¹ neither a Grüneisen parameter nor a slope counts as a value, since a small error in the forces can change them much.", "In our tests, two codes' Grüneisen parameters differed by up to 0.15 for lines above 170 cm⁻¹, and mostly by up to 0.4 for those from 90 to 150, and none under 90 was compared. For a line near 90 cm⁻¹ that pressure softens fast, they were −5.9 and −4.4.", "Polar modes are taken at their transverse frequencies.", "The cell's angles change too, so the axes' changes needn't add up to the volume's.", "A negative frequency is an imaginary one.", "The vibrations are calculated without spin–orbit coupling, which can shift them with such heavy atoms.", "The remaining notes are on the crystal's structure and ground state.", "Without spin–orbit coupling, the gap in r²SCAN+rVV10 of a compound of Pb, Bi or Po can be far wider than the real one, as it is in PbTe and Bi₂Te₃.", "With spin–orbit coupling a gap in r²SCAN+rVV10 is usually too narrow, so it needn't be nearer the real one than the gap without."], "caution": "Some of these results are doubtful; see the notes after them.", "values": {"highest_mode_slope_cm-1_per_GPa": null, "highest_mode_gruneisen_parameter": null, "least_gruneisen_parameter_of_modes_from_50_cm-1": null, "modes": [{"frequency_cm-1": -48, "symmetry": "Au", "allowed_in": "infrared", "gruneisen_parameter": null, "slope_cm-1_per_GPa": null, "kinetic_energy_and_motion": "S 36%, Bi 34%, As 30%; stretches Bi–S"}, {"frequency_cm-1": -12, "symmetry": "Bg", "allowed_in": "Raman", "gruneisen_parameter": null, "slope_cm-1_per_GPa": null, "kinetic_energy_and_motion": "Bi 91%"}, {"frequency_cm-1": 27, "symmetry": "Ag", "allowed_in": "Raman", "gruneisen_parameter": null, "slope_cm-1_per_GPa": null, "kinetic_energy_and_motion": "Bi 90%"}, {"frequency_cm-1": 31, "symmetry": "Bg", "allowed_in": "Raman", "gruneisen_parameter": null, "slope_cm-1_per_GPa": null, "kinetic_energy_and_motion": "Bi 85%"}, {"frequency_cm-1": 33, "symmetry": "Bu", "allowed_in": "infrared", "gruneisen_parameter": null, "slope_cm-1_per_GPa": null, "kinetic_energy_and_motion": "Bi 90%"}, {"frequency_cm-1": 40, "symmetry": "Ag", "allowed_in": "Raman", "gruneisen_parameter": null, "slope_cm-1_per_GPa": null, "kinetic_energy_and_motion": "Bi 91%"}, {"frequency_cm-1": 45, "symmetry": "Au", "allowed_in": "infrared", "gruneisen_parameter": null, "slope_cm-1_per_GPa": null, "kinetic_energy_and_motion": "Bi 84%"}, {"frequency_cm-1": 51, "symmetry": "Ag", "allowed_in": "Raman", "gruneisen_parameter": null, "slope_cm-1_per_GPa": null, "kinetic_energy_and_motion": "Bi 81%, As 15%"}, {"frequency_cm-1": 52, "symmetry": "Bu", "allowed_in": "infrared", "gruneisen_parameter": null, "slope_cm-1_per_GPa": null, "kinetic_energy_and_motion": "Bi 60%, S 23%, As 17%"}, {"frequency_cm-1": 60, "symmetry": "Bg", "allowed_in": "Raman", "gruneisen_parameter": null, "slope_cm-1_per_GPa": null, "kinetic_energy_and_motion": "As 42%, S 32%, Bi 26%"}, {"frequency_cm-1": 66, "symmetry": "Ag", "allowed_in": "Raman", "gruneisen_parameter": null, "slope_cm-1_per_GPa": null, "kinetic_energy_and_motion": "Bi 78%"}, {"frequency_cm-1": 70, "symmetry": "Bg", "allowed_in": "Raman", "gruneisen_parameter": null, "slope_cm-1_per_GPa": null, "kinetic_energy_and_motion": "Bi 93%"}, {"frequency_cm-1": 72, "symmetry": "Au", "allowed_in": "infrared", "gruneisen_parameter": null, "slope_cm-1_per_GPa": null, "kinetic_energy_and_motion": "Bi 96%"}, {"frequency_cm-1": 73, "symmetry": "Ag", "allowed_in": "Raman", "gruneisen_parameter": null, "slope_cm-1_per_GPa": null, "kinetic_energy_and_motion": "Bi 70%, S 17%"}, {"frequency_cm-1": 76, "symmetry": "Bu", "allowed_in": "infrared", "gruneisen_parameter": null, "slope_cm-1_per_GPa": null, "kinetic_energy_and_motion": "Bi 78%"}, {"frequency_cm-1": 88, "symmetry": "Bu", "allowed_in": "infrared", "gruneisen_parameter": null, "slope_cm-1_per_GPa": null, "kinetic_energy_and_motion": "Bi 46%, S 27%, As 27%"}, {"frequency_cm-1": 100, "symmetry": "Ag", "allowed_in": "Raman", "gruneisen_parameter": null, "slope_cm-1_per_GPa": null, "kinetic_energy_and_motion": "Bi 48%, S 30%, As 22%"}, {"frequency_cm-1": 107, "symmetry": "Bu", "allowed_in": "infrared", "gruneisen_parameter": null, "slope_cm-1_per_GPa": null, "kinetic_energy_and_motion": "Bi 72%, As 24%"}, {"frequency_cm-1": 111, "symmetry": "Ag", "allowed_in": "Raman", "gruneisen_parameter": null, "slope_cm-1_per_GPa": null, "kinetic_energy_and_motion": "Bi 66%, S 28%"}, {"frequency_cm-1": 121, "symmetry": "Au", "allowed_in": "infrared", "gruneisen_parameter": null, "slope_cm-1_per_GPa": null, "kinetic_energy_and_motion": "S 90%; stretches Bi–S"}, {"frequency_cm-1": 124, "symmetry": "Bg", "allowed_in": "Raman", "gruneisen_parameter": null, "slope_cm-1_per_GPa": null, "kinetic_energy_and_motion": "S 93%; stretches Bi–S"}, {"frequency_cm-1": 127, "symmetry": "Ag", "allowed_in": "Raman", "gruneisen_parameter": null, "slope_cm-1_per_GPa": null, "kinetic_energy_and_motion": "S 61%, Bi 21%, As 18%"}, {"frequency_cm-1": 133, "symmetry": "Bu", "allowed_in": "infrared", "gruneisen_parameter": null, "slope_cm-1_per_GPa": null, "kinetic_energy_and_motion": "As 50%, Bi 40%"}, {"frequency_cm-1": 136, "symmetry": "Ag", "allowed_in": "Raman", "gruneisen_parameter": null, "slope_cm-1_per_GPa": null, "kinetic_energy_and_motion": "As 67%, Bi 19%"}, {"frequency_cm-1": 141, "symmetry": "Bu", "allowed_in": "infrared", "gruneisen_parameter": null, "slope_cm-1_per_GPa": null, "kinetic_energy_and_motion": "S 78%, Bi 21%"}, {"frequency_cm-1": 170, "symmetry": "Bu", "allowed_in": "infrared", "gruneisen_parameter": null, "slope_cm-1_per_GPa": null, "kinetic_energy_and_motion": "S 79%, Bi 18%; stretches Bi–S"}, {"frequency_cm-1": 183, "symmetry": "Ag", "allowed_in": "Raman", "gruneisen_parameter": null, "slope_cm-1_per_GPa": null, "kinetic_energy_and_motion": "S 80%, Bi 15%; stretches Bi–S"}, {"frequency_cm-1": 188, "symmetry": "Au", "allowed_in": "infrared", "gruneisen_parameter": null, "slope_cm-1_per_GPa": null, "kinetic_energy_and_motion": "S 96%; stretches Bi–S"}, {"frequency_cm-1": 195, "symmetry": "Au", "allowed_in": "infrared", "gruneisen_parameter": null, "slope_cm-1_per_GPa": null, "kinetic_energy_and_motion": "S 55%, As 43%; stretches Bi–S"}, {"frequency_cm-1": 196, "symmetry": "Bg", "allowed_in": "Raman", "gruneisen_parameter": null, "slope_cm-1_per_GPa": null, "kinetic_energy_and_motion": "S 95%; stretches Bi–S"}, {"frequency_cm-1": 198, "symmetry": "Bg", "allowed_in": "Raman", "gruneisen_parameter": null, "slope_cm-1_per_GPa": null, "kinetic_energy_and_motion": "S 59%, As 39%; stretches Bi–S"}, {"frequency_cm-1": 208, "symmetry": "Bu", "allowed_in": "infrared", "gruneisen_parameter": null, "slope_cm-1_per_GPa": null, "kinetic_energy_and_motion": "S 58%, As 39%; stretches Bi–S"}, {"frequency_cm-1": 214, "symmetry": "Ag", "allowed_in": "Raman", "gruneisen_parameter": null, "slope_cm-1_per_GPa": null, "kinetic_energy_and_motion": "S 63%, As 33%; stretches Bi–S"}, {"frequency_cm-1": 222, "symmetry": "Ag", "allowed_in": "Raman", "gruneisen_parameter": null, "slope_cm-1_per_GPa": null, "kinetic_energy_and_motion": "S 95%; stretches Bi–S"}, {"frequency_cm-1": 228, "symmetry": "Bu", "allowed_in": "infrared", "gruneisen_parameter": null, "slope_cm-1_per_GPa": null, "kinetic_energy_and_motion": "S 93%; stretches Bi–S"}, {"frequency_cm-1": 260, "symmetry": "Bu", "allowed_in": "infrared", "gruneisen_parameter": null, "slope_cm-1_per_GPa": null, "kinetic_energy_and_motion": "S 91%; stretches Bi–S"}, {"frequency_cm-1": 269, "symmetry": "Bu", "allowed_in": "infrared", "gruneisen_parameter": null, "slope_cm-1_per_GPa": null, "kinetic_energy_and_motion": "S 91%; stretches Bi–S"}, {"frequency_cm-1": 286, "symmetry": "Ag", "allowed_in": "Raman", "gruneisen_parameter": null, "slope_cm-1_per_GPa": null, "kinetic_energy_and_motion": "S 92%; stretches Bi–S"}, {"frequency_cm-1": 305, "symmetry": "Ag", "allowed_in": "Raman", "gruneisen_parameter": null, "slope_cm-1_per_GPa": null, "kinetic_energy_and_motion": "S 91%; stretches Bi–S"}], "bulk_modulus_GPa": 32, "percent_change_of_axes_for_1_percent_of_volume": {"a": 0.51, "b": 0.08, "c": 0.41}}, "structure": {"cell": {"a": 8.153, "b": 4.124, "c": 11.46, "beta": 100.09}, "sites": [["Bi", "2e", 0.093, 0.25, 0.3542], ["Bi", "2e", 0.6017, 0.25, 0.352], ["Bi", "2e", 0.7271, 0.25, 0.9003], ["As", "2e", 0.663, 0.25, 0.6447], ["S", "2e", 0.0447, 0.25, 0.1235], ["S", "2e", 0.1647, 0.25, 0.628], ["S", "2e", 0.5217, 0.25, 0.1249]], "relaxed_in": "r²SCAN+rVV10", "starting_structure": "a calculated one from the Alexandria database"}, "ground_state": {"method": "r²SCAN+rVV10", "program": "dft", "energy_above_hull_meV_per_atom": 66, "magnetic_order": "none"}, "notes_on_the_results": {"notes": ["The lines at 60, 66 and 100 cm⁻¹ move too unevenly on the two sides to have a single slope. Squeezing and stretching give Grüneisen parameters of 2.96 and −0.60 at 60 cm⁻¹; 1.31 and −2.18 at 66 cm⁻¹; −0.32 and −2.24 at 100 cm⁻¹. Any other figure for such a line is the mean of the two sides', and counts as no value.", "An imaginary frequency means that in r²SCAN+rVV10 the crystal would distort along that vibration. Moving the atoms along the vibration at 48i cm⁻¹ would lower the space group to P2_1.", "No shift counts as a value, since the structure is unstable as calculated.", "Its harmonic spectrum, by frozen waves, has a mode of 46i cm⁻¹ at Γ, so the crystal may distort at 0 K, and all of this is for the undistorted structure.", "The remaining notes are on the crystal's structure and ground state.", "The crystal's relaxation moved far from the starting structure."]}, "run_times": {"this_property": ["r²SCAN+rVV10 relaxation in a fixed cell, 9 runs (14 atoms, 100 k-points): from 19 s (4 steps) to 30 s (7 steps) on 16 vCPUs (AMD EPYC), summing to 3.7 min.", "r²SCAN+rVV10 finite-difference Γ-point phonons with their ground state, 3 runs (14 atoms, 100 k-points): 2.5 to 9.6 min each on 16 vCPUs, summing to 16 min.", "Together these used 5.3 vCPU-hours."]}}